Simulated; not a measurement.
{"formula": "SrNi5Sn2", "space_group": "Immm", "property": "plasma frequency and Fermi velocity", "method": {"name": "r²SCAN", "program": "The DFT code and BoltzTraP2 26.3.1", "known_error": "In our tests on 28 metals, its plasma frequencies missed the measured ones by 13% in the median and were mostly too high, most of all in the magnets Fe and FeSn, at 1.7 and 2.6 times the measured."}, "notes": ["BoltzTraP2 interpolated the bands from 1794 irreducible k-points. The sums over the Fermi surface are at 300 K, without spin–orbit coupling. The plasma frequency is Drude's, unscreened. All electrons are taken to have one mean free path λ, which isn't calculated. Correlations that make electrons heavier are left out."], "values": {"plasma_frequency_eV": 3.41, "rms_fermi_velocity_1e5_m_per_s": 2.93, "resistivity_times_mean_free_path_1e-16_ohm_m2": 14.1, "lowest_plasma_frequency_eV": 3.15, "highest_plasma_frequency_eV": 3.87, "resistivity_times_mean_free_path_along_best_axis_1e-16_ohm_m2": 11.6, "resistivity_times_mean_free_path_along_worst_axis_1e-16_ohm_m2": 16.1}, "structure": {"cell": {"a": 3.928, "b": 6.614, "c": 10.306}, "sites": [["Sr", "2a", 0, 0, 0], ["Ni", "2d", 0.5, 0, 0.5], ["Ni", "8l", 0, 0.1787, 0.3814], ["Sn", "4j", 0.5, 0, 0.2577]], "relaxed_in": "r²SCAN", "starting_structure": "a calculated one from the Alexandria database"}, "ground_state": {"method": "r²SCAN", "program": "dft", "energy_above_hull_meV_per_atom": 193, "magnetic_order": "none"}, "notes_on_the_results": {"notes": ["The plasma frequency is 3.87 eV along b, 3.16 along a and 3.15 along c, with a root mean square of 3.41. On their own k-mesh, these sums have 0.87 states per eV and atom at the Fermi level.", "The resistivity times λ is 11.6 × 10⁻¹⁶ Ω m² along b, 15.6 along a and 16.1 along c, with a harmonic mean of 14.1."]}, "run_times": {"this_property": ["r²SCAN single point with band energies (8 atoms, 320 k-points, bands at 98 k-points): 9 s on 4 vCPUs (AMD EPYC).", "r²SCAN single point with band energies, 7 runs (8 atoms, 320 k-points): from 7 s to 22 s (both of those: bands at 320 k-points) on 16 vCPUs, summing to 87 s.", "BoltzTraP2, band interpolation and Boltzmann transport, 4 runs (8 atoms, 8 bands): from 7 s (98 irreducible k-points) to 21 s (1,794 irreducible k-points) on 4 vCPUs (AMD EPYC), summing to 42 s.", "Together these used 27 vCPU-minutes."]}}